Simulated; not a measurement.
{"formula": "CuTeF6", "space_group": "C2/c", "property": "refractive index and optical absorption", "method": {"name": "r²SCAN by independent particles, moved to HSE06's gap, without excitons, local fields, phonons or spin–orbit coupling", "program": "dft", "known_error": "We have no test on magnets, and in our tests on 54 other crystals with direct gaps over 1.2 eV, it missed the refractive index measured below the gap by 3% on average."}, "notes": ["The onsets share the error of HSE06's gap. In our tests on 44 magnetic insulators of 3d metals, HSE06 missed the measured gap, mostly an edge of absorption, by 0.7 eV on average, and was usually too wide.", "Coordinates of k are in the reciprocal axes of the conventional cell.", "The remaining notes are on the crystal's structure and ground state.", "r²SCAN can choose the wrong magnetic order, or give one to a crystal that really has none."], "caution": "Some of these results are doubtful; see the notes after them.", "structure": {"cell": {"a": 5.2, "b": 8.773, "c": 9.82, "beta": 93.95}, "sites": [["Cu", "4e", 0, 0.3294, 0.25], ["Te", "4a", 0, 0, 0], ["F", "8f", 0.1331, 0.1719, 0.3738], ["F", "8f", 0.1632, 0.4822, 0.3705], ["F", "8f", 0.1691, 0.1544, 0.8802]], "relaxed_in": "r²SCAN", "starting_structure": "a calculated one from the Alexandria database"}, "values": {"refractive_index_at_long_wavelengths": 1.8, "electronic_permittivity": 3.23, "refractive_index_at_589_nm": 1.89, "refractive_index_at_589_nm_by_polarisation": {"at 30° from a": 1.79, "at 5° from b": 1.94, "at 34° from c": 1.96}, "birefringence_at_long_wavelengths": 0.129, "birefringence_at_589_nm": 0.172, "abbe_number": 8.2, "onset_of_direct_absorption_at_1_per_μm_eV": 3.18, "onset_above_band_gap_eV": 0.1, "onset_of_direct_absorption_at_10_per_μm_eV": 3.18, "direct_absorption_at_589_nm_per_μm": 0, "efficiency_of_an_ideal_solar_cell_0.5_μm_thick_by_direct_absorption_percent": 2.8}, "ground_state": {"method": "r²SCAN", "program": "dft", "energy_above_hull_meV_per_atom": 123, "magnetic_order": "antiferromagnetic"}, "notes_on_the_results": {"notes": ["Every transition is moved up by 2.34 eV, which makes the least direct gap 3.18 eV, as in HSE06. The band gap in HSE06 is 3.08 eV, and without phonons nothing is absorbed between the two.", "The transition across r²SCAN's least direct gap, at a point near k = (0.4, 0.25, −0.11), is weak: its Kane energy 2|p|²/m is 0.11 eV, as a mean over polarisations. No transition at that point up to 3.0 eV higher has a mean Kane energy of 1 eV. But absorption is strong just above that gap, so the transition across the least direct gap doesn't describe the edge.", "Up to 10 eV, the mean ε₂, smoothed by 0.1 eV, has peaks of 3.5 at 3.3 eV, 2.5 at 3.9 eV, 0.72 at 4.8 eV and 4.4 at 7.6 eV.", "Sunlight (AM1.5G) offers 1.5 mA/cm² above the band gap of 3.08 eV, of which a film 500 nm thick on a mirror, with no reflection at its front, absorbs 1.1 by direct transitions. With only the radiative loss of a perfect absorber with that gap, a film's efficiency would be 2.8%. That is as uncertain as the absorption near the edge.", "The shift exceeds the gap that it corrects, so the strength of the absorption near the edge is uncertain. Where that absorption is strong, the index is uncertain too, even at long wavelengths. In a magnet one shift for all transitions is crude, and those within an ion's own shell, which colour many such crystals, are missing. If p, d or f levels of Te form a band edge, spin–orbit coupling mixes them, which can brighten a weak or forbidden transition, though not one that parity forbids.", "The remaining notes are on the crystal's structure and ground state.", "The crystal's relaxation began in space group P-31c with 16 atoms in the primitive cell, and didn't keep that symmetry.", "Against the structure on which the magnetic orders were first compared, the lowest one's relaxation strains the crystal by up to 4.2% and shifts atoms by up to 0.11 Å.", "Without a U, the gap in r²SCAN of a compound with moments on an open d shell can be several times too narrow."]}, "run_times": {"this_property": ["HSE06 single point with band energies, 2 runs (16 atoms, 32 k-points, spin-polarised): 48 s (bands at 1 k-point) and 59 s (bands at 5 k-points) on 16 vCPUs (AMD EPYC).", "r²SCAN single point with independent-particle optics (16 atoms, 196 k-points, 98-point k-mesh for the optics, 126 bands, k·p interpolation between the k-points, spin-polarised): 88 s on 16 vCPUs (AMD EPYC).", "r²SCAN single point with independent-particle optics (16 atoms, 196 k-points, 1 k-point for the optics, 21 empty bands, spin-polarised): 1.9 min on 16 vCPUs (AMD EPYC).", "Together these used 82 vCPU-minutes."]}}